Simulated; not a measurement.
{"formula": "MnTa2O6", "space_group": "Pbcn", "property": "electric field gradients and quadrupole couplings", "method": {"name": "r²SCAN+U (U = 1.7 eV on Mn)", "program": "dft", "known_error": "In our tests on 74 crystals, none a known magnet or with a U, 83 quadrupole couplings lay typically 10% from the measured ones, but small ones can be far off, and in four salts with nearly degenerate d orbitals Fe's Mössbauer splittings were mostly 1.6 to 3 times too large."}, "notes": ["The gradients are for atoms at rest. Vzz is the tensor's principal value of largest size. A coupling is the size of eQVzz/h, for the isotope's tabulated quadrupole moment Q (Stone, IAEA, INDC(NDS)-0833, 2021). A site's number counts its element's sites in the structure's order.", "Spin–orbit coupling is left out, which can move the gradients at and beside Ta. In our tests it moved some heavy elements' by next to nothing, and Bi's in Bi₂Se₃ by over half.", "The gradients are those of the magnetic state, whose order, uneven filling of the orbitals or slight distortion can give a site a gradient or an asymmetry that the structure's symmetry forbids. Where it makes a site's atoms differ, the largest is given. An NQR line leaves out the hyperfine field of that order, which would split it.", "The remaining notes are on the crystal's structure and ground state.", "A crystal with this formula and space group has been made, but this one began from another, predicted structure, and needn't have the same arrangement of atoms.", "In our tests on oxides of divalent Mn or Ni, the gap in r²SCAN with a U was mostly too narrow, by up to 1.8 eV.", "r²SCAN+U can choose the wrong magnetic order, or give one to a crystal that really has none."], "structure": {"cell": {"a": 4.737, "b": 17.238, "c": 5.145}, "sites": [["Mn", "4c", 0, 0.1064, 0.25], ["Ta", "4c", 0, 0.4456, 0.25], ["Ta", "4c", 0, 0.7808, 0.25], ["O", "8d", 0.217, 0.4658, 0.5678], ["O", "8d", 0.2331, 0.1292, 0.6104], ["O", "8d", 0.2376, 0.2123, 0.0725]], "relaxed_in": "r²SCAN+U (U = 1.7 eV on Mn)", "starting_structure": "a calculated one from the Materials Project"}, "values": {"sites": {"Mn": {"Vzz_1e21_V_per_m2": -2.53, "asymmetry": 0.05, "Vzz_axis": "at 38° to its shortest bond (to O)", "isotope": "55Mn", "quadrupole_coupling_size_MHz": 20.2, "highest_NQR_line_MHz": 6.06}, "Ta1": {"Vzz_1e21_V_per_m2": -10.8, "asymmetry": 0.43, "isotope": "181Ta", "quadrupole_coupling_size_MHz": 829, "highest_NQR_line_MHz": 174}, "Ta2": {"Vzz_1e21_V_per_m2": -16.9, "asymmetry": 0.29, "isotope": "181Ta", "quadrupole_coupling_size_MHz": 1294, "highest_NQR_line_MHz": 275}, "O1": {"Vzz_1e21_V_per_m2": -2.14, "asymmetry": 0.74, "isotope": "17O", "quadrupole_coupling_size_MHz": 1.33, "highest_NQR_line_MHz": 0.366}, "O2": {"Vzz_1e21_V_per_m2": -3.37, "asymmetry": 0.15, "isotope": "17O", "quadrupole_coupling_size_MHz": 2.08, "highest_NQR_line_MHz": 0.622}, "O3": {"Vzz_1e21_V_per_m2": -2.62, "asymmetry": 0.55, "isotope": "17O", "quadrupole_coupling_size_MHz": 1.62, "highest_NQR_line_MHz": 0.462}}}, "ground_state": {"method": "r²SCAN+U", "program": "dft", "energy_above_hull_meV_per_atom": 8, "magnetic_order": "antiferromagnetic"}, "notes_on_the_results": {"notes": ["Among the atoms of Mn, Vzz lies along 2 different directions.", "By Löwdin's projections, Mn's d orbitals hold 5.20 electrons, and dxy + dx²−y² − (dxz + dyz)/2 − dz² is −0.01, with z along the axis of Vzz. These counts move charge from anions to cations, so they compare only between sites with like neighbours, and to about 0.03 electron. A positive imbalance makes Vzz more positive, but uneven p orbitals, which aren't counted, often outweigh it.", "The remaining notes are on the crystal's structure and ground state.", "The crystal lies 8 meV per atom above another structure of this formula, a measured one (COD 8103683) in space group Pbcn too but with its atoms arranged differently."]}, "run_times": {"this_property": ["r²SCAN+U single point with electric field gradients (36 atoms, 96 k-points, spin-polarised): 42 s on 16 vCPUs (AMD EPYC).", "r²SCAN+U single point (36 atoms, 96 k-points, spin-polarised): 85 s on 16 vCPUs (Intel Xeon).", "Together these used 34 vCPU-minutes."]}}